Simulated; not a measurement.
{"formula": "BaMgF4", "space_group": "Cmc2_1", "property": "relaxed structure and ground state", "method": {"name": "PBEsol", "program": "dft", "in_general": "The crystal is relaxed with density functional theory in a plane-wave PAW code, using PBEsol, a GGA functional, with spin. DFT starts from a learned potential's guess (PET-MAD or PET-OMat) where that lies near the starting structure, and from the starting structure too where the guess goes far. A few collinear magnetic orders are tried wherever a moment survives, and the relaxation keeps the starting symmetry unless such an order lowers it. All this is at 0 K, for perfectly ordered crystals, without zero-point energy, spin–orbit coupling, a Hubbard U or long-range dispersion forces."}, "values": {"volume_Å3_per_atom": 14.46, "density_g_per_cm3": 4.55, "formation_energy_eV_per_atom": -3.719, "band_gap_eV": 6.99, "least_direct_gap_eV": 7.04, "magnetic_order": "none"}, "structure": {"cell": {"a": 4.091, "b": 14.568, "c": 5.823}, "sites": [["Ba", "4a", 0, 0.1507, 0], ["Mg", "4a", 0, 0.4156, 0.0435], ["F", "4a", 0, 0.079, 0.5573], ["F", "4a", 0, 0.3028, 0.2348], ["F", "4a", 0, 0.3364, 0.7735], ["F", "4a", 0, 0.4715, 0.3624]], "relaxed_in": "PBEsol", "starting_structure": "a measured one from the Crystallography Open Database", "before_relaxation": {"space_group": "Cmc2_1", "cell": {"a": 4.127, "b": 14.515, "c": 5.82}, "sites": [["Ba", "4a", 0, 0.1483, 0], ["Mg", "4a", 0, 0.4145, 0.0342], ["F", "4a", 0, 0.0789, 0.5434], ["F", "4a", 0, 0.3045, 0.2297], ["F", "4a", 0, 0.3347, 0.7692], ["F", "4a", 0, 0.4755, 0.345]]}}, "measured": ["Measured at 250 K: a = 4.127 Å, b = 14.515 Å and c = 5.820 Å (Posse et al., Acta Crystallographica B, 2009; COD 2104451). The relaxed volume is 0.5% smaller. In the measured cell, the relaxed fractional coordinates put every atom within 0.08 Å of its measured place."], "notes_on_the_results": {"notes": ["Relaxed BaMgF₄: space group Cmc2_1, 12 atoms in the primitive cell, 14.46 Å³ per atom, 4.55 g/cm³", "Neighbours: Ba has 11 F at 2.60 to 3.41 Å [2 more F at 3.93 Å]. Mg has 6 F at 1.95 to 2.05 Å [MgF₆ octahedron, angles 80 to 99°]. F1 has 2 Mg at 2.05 Å (174° apart) and 3 Ba (1 at 2.78, 1 at 3.36 and 1 at 3.41 Å). F2 has 1 Mg at 1.99 Å and 3 Ba (1 at 2.60 and 2 at 2.65 Å). F3 has 1 Mg at 1.95 Å and 3 Ba (2 at 2.60 and 1 at 3.01 Å). F4 has 2 Mg at 1.95 and 2.03 Å (146° apart) and 2 Ba at 2.83 Å. The shortest Ba–Mg distance is 3.49 Å and Mg–Mg 3.81 Å.", "Formation energy: −3.719 eV per atom, from bcc Ba (space group Im-3m), hcp Mg (space group P6_3/mmc) and F₂ molecules.", "Magnetism: no moments survive from a start with parallel spins.", "Band gap (PBEsol): 6.99 eV, indirect, from a point near k = (0.47, 0.03, 0) to Γ. The least direct gap is 7.04 eV, at Γ. Here k is in the reciprocal axes of the conventional cell."]}, "run_times": {"this_calculation": ["PBEsol single point, 2 runs (12 atoms): 7 s (48 k-points, spin-polarised) and 8 s (216 k-points) on 4 vCPUs (AMD EPYC).", "PBEsol relaxation (12 atoms, 48 k-points, 6 steps): 8 s on 4 vCPUs (AMD EPYC).", "PBEsol single point with band energies, 3 runs (12 atoms, 48 k-points): from 5 s (bands at 15 k-points) to 10 s (bands at 83 k-points) on 4 vCPUs (AMD EPYC), summing to 20 s.", "Together these used 2.9 vCPU-minutes."]}}